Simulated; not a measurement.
{"formula": "MnMo2S4", "space_group": "C2/m", "property": "dielectric response", "method": {"name": "r²SCAN finite displacements for the vibrations and the Born charges, by forces and Berry phases, and HSE06 perturbation theory for the electronic permittivity, at 0 K, in its magnetic order and averaged over that order's domains", "program": "dft", "known_error": "In our tests of this method on magnetic insulators in which HSE06 gave a value, most of them with a U, the electronic permittivity was typically 5% from the measured one (12 crystals, whose mean errors reached 10%), and the static one typically 7% (15, many measured at room temperature, whose mean errors reached 21%), but no tested crystal had a moment on a 4d or 5d metal."}, "notes": ["Perturbation theory here doesn't take r²SCAN with spin, so the electronic permittivity is HSE06's, on the same structure.", "The indices and the reflectance, at normal incidence, hold well below the gap and above the vibrations, and the polarisability is by Clausius and Mossotti's relation. A single permittivity is a mean over directions, and the single index and the reflectance follow from the mean electronic permittivity. The principal indices are listed lowest first, and the birefringence is their spread.", "Tensors have x along a and y in the plane of a and b, and a Born tensor is that of the atom at its site's listed position, with a row for each direction of the field. An element's sites are numbered in the structure's order.", "The listed frequencies are harmonic, at Γ and transverse, with each degenerate set given once. Stability away from Γ wasn't calculated.", "The remaining notes are on the crystal's structure and ground state.", "r²SCAN can choose the wrong magnetic order, or give one to a crystal that really has none."], "caution": "Some of these results are doubtful; see the notes after them.", "structure": {"cell": {"a": 13.276, "b": 3.305, "c": 5.936, "beta": 113.15}, "sites": [["Mn", "2a", 0, 0, 0], ["Mo", "4i", 0.2565, 0, 0.3135], ["S", "4i", 0.1127, 0, 0.4541], ["S", "4i", 0.3574, 0, 0.0163]], "relaxed_in": "r²SCAN", "starting_structure": "a guess, made by putting other elements into another crystal's structure, and relaxing or resizing it with learned potentials"}, "values": {"static_permittivity": 16.0, "electronic_permittivity": 12.5, "ionic_permittivity": 3.5, "refractive_index": 3.54, "principal_refractive_indices": [3.004, 3.417, 4.111], "birefringence": 1.106, "reflectance_below_the_gap": 0.313, "electronic_polarisability_Å3_per_formula_unit": 22.7, "static_permittivity_tensor": [[13.3, 0, 1.9], [0, 20.4, 0], [1.9, 0, 14.4]], "electronic_permittivity_tensor": [[9.04, 0, -0.2], [0, 16.9, 0], [-0.2, 0, 11.7]], "born_charges_e": [{"site": "Mn", "mean": 2.74, "tensor": [[3.63, 0, 1.07], [0, 2.4, 0], [1.47, 0, 2.19]]}, {"site": "Mo", "mean": 0.81, "tensor": [[0.17, 0, -0.17], [0, 1.17, 0], [0, 0, 1.09]]}, {"site": "S1", "mean": -0.5, "tensor": [[-0.3, 0, -0.49], [0, -0.58, 0], [-0.38, 0, -0.62]]}, {"site": "S2", "mean": -1.68, "tensor": [[-1.68, 0, 0.12], [0, -1.8, 0], [-0.36, 0, -1.57]]}], "infrared_active_frequencies_cm-1": [112, 140, 173, 238, 267, 315, 339, 344, 424], "permittivity_that_each_adds": [0.65, 0.21, 1.13, 0.69, 0.42, 0.22, 0.1, 0.05, 0.03], "other_optical_frequencies_cm-1": [176, 177, 244, 264, 283, 316, 330, 362, 398], "highest_polar_longitudinal_frequency_cm-1": 426}, "ground_state": {"method": "r²SCAN", "program": "dft", "energy_above_hull_meV_per_atom": 40, "magnetic_order": "antiferromagnetic"}, "notes_on_the_results": {"notes": ["Of the 3.50 that the ions add to the mean permittivity, 1.13 comes from the vibration at 173 cm⁻¹ (kinetic energy 77% Mn, 13% Mo and 10% S), 0.69 from that at 238 cm⁻¹ (87% S) and 0.65 from that at 112 cm⁻¹ (81% Mn and 14% Mo). The polar vibrations' mean frequency, weighted by what each adds and taken over inverse squares, is 169 cm⁻¹.", "The lowest optical vibration's kinetic energy is 81% Mn and 14% Mo, and the highest one's 71% S and 29% Mo.", "Where the gap without exact exchange is narrow or closed, as it is here, HSE06's electronic permittivity can be far off.", "Whether it has a gap depends on its magnetic state, since it is a metal in at least one other that was tried.", "The structure's symmetry forbids piezoelectricity.", "For comparison, the crystal was relaxed again and calculated wholly in PBEsol, with a U of 3.9 eV on Mn and 4.38 eV on Mo. Its volume there is 8.2% larger. Its gap on the k-mesh is then 1.59 eV. That gives a mean electronic permittivity of 9.59 and a static one of 13.6, with the lowest vibration at 98 cm⁻¹. That relaxation, and any run in PBEsol with phonons or Berry phases, count in this record's times, but not in its values.", "The remaining notes are on the crystal's structure and ground state.", "In its magnetic order, a distortion strains the crystal by up to 0.3% and shifts atoms by up to 0.01 Å, which is averaged out in the structure that is given.", "Without a U, the gap in r²SCAN of a compound with moments on an open d shell can be several times too narrow."]}, "run_times": {"this_property": ["r²SCAN finite-difference Γ-point phonons with their ground state (28 atoms, 90 k-points, spin-polarised): 70 min on 16 vCPUs (Intel Xeon).", "r²SCAN single point with Berry-phase polarisation, 43 runs (28 atoms, 144 k-points, spin-polarised): 75 s to 4.5 min each on 16 vCPUs, summing to 2.3 h.", "HSE06 single point (28 atoms, 18 k-points, spin-polarised): 2.9 min on 16 vCPUs (Intel Xeon).", "HSE06 DFPT permittivity and Born charges with their ground state (28 atoms, 18 k-points, further k-points of its own for the field's response, spin-polarised): 48 min on 32 vCPUs (Intel Xeon).", "PBEsol+U single point, 3 runs (28 atoms, spin-polarised): from 12 s (24 k-points) to 35 s (90 k-points) on 16 vCPUs (AMD EPYC), summing to 76 s.", "PBEsol+U search for the lowest filling of the orbitals (28 atoms, 6 k-points, spin-polarised, light settings): 5.9 min on 4 vCPUs (AMD EPYC).", "PBEsol+U relaxation (28 atoms, 24 k-points, spin-polarised, 10 steps): 31 s on 16 vCPUs (AMD EPYC).", "PBEsol+U single point with band energies, 2 runs (28 atoms, 90 k-points, spin-polarised): 64 s (bands at 30 k-points) and 1.9 min (bands at 110 k-points) on 16 vCPUs (AMD EPYC).", "PBEsol+U DFPT Γ-point phonons, permittivity and Born charges with their ground state (28 atoms, 36 k-points, further k-points of its own for the field's response, spin-polarised): 64 min on 16 vCPUs (Intel Xeon).", "Together these used 101 vCPU-hours."]}}